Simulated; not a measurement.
{"formula": "Sr5Pd3", "space_group": "I4/mcm", "property": "plasma frequency and Fermi velocity", "method": {"name": "r²SCAN", "program": "The DFT code and BoltzTraP2 26.3.1", "known_error": "In our tests on 28 metals, its plasma frequencies missed the measured ones by 13% in the median and were mostly too high, most of all in the magnets Fe and FeSn, at 1.7 and 2.6 times the measured."}, "notes": ["BoltzTraP2 interpolated the bands from 728 irreducible k-points. The sums over the Fermi surface are at 300 K, without spin–orbit coupling. The plasma frequency is Drude's, unscreened. All electrons are taken to have one mean free path λ, which isn't calculated. Correlations that make electrons heavier are left out."], "values": {"plasma_frequency_eV": 2.09, "rms_fermi_velocity_1e5_m_per_s": 3.47, "resistivity_times_mean_free_path_1e-16_ohm_m2": 41.9, "lowest_plasma_frequency_eV": 1.83, "highest_plasma_frequency_eV": 2.53, "resistivity_times_mean_free_path_along_best_axis_1e-16_ohm_m2": 27.8, "resistivity_times_mean_free_path_along_worst_axis_1e-16_ohm_m2": 56.1}, "structure": {"cell": {"a": 8.106, "c": 15.245}, "sites": [["Sr", "4c", 0, 0, 0], ["Sr", "16l", 0.1723, 0.6723, 0.1412], ["Pd", "4a", 0, 0, 0.25], ["Pd", "8h", 0.3798, 0.8798, 0]], "relaxed_in": "r²SCAN", "starting_structure": "a calculated one from the Alexandria database"}, "ground_state": {"method": "r²SCAN", "program": "dft", "energy_above_hull_meV_per_atom": 24, "magnetic_order": "none"}, "notes_on_the_results": {"notes": ["The plasma frequency is 1.83 eV in the ab plane and 2.53 along c, with a root mean square of 2.09. On their own k-mesh, these sums have 0.43 states per eV and atom at the Fermi level.", "The resistivity times λ is 56.1 × 10⁻¹⁶ Ω m² in the ab plane and 27.8 along c, with a harmonic mean of 41.9.", "The remaining notes are on the crystal's structure and ground state.", "The crystal's relaxation began in space group P4/ncc with 32 atoms in the primitive cell, and ended within 0.03 Å of the higher symmetry of space group I4/mcm."]}, "run_times": {"this_property": ["r²SCAN single point with band energies, 9 runs (16 atoms, 5×5×5 k-mesh): from 13 s (bands at 20 k-points) to 94 s (bands at 728 k-points) on 16 vCPUs (Intel Xeon), summing to 8.2 min.", "BoltzTraP2, band interpolation and Boltzmann transport, 5 runs (16 atoms, 7 bands): from 3 s (20 irreducible k-points) to 6 s (728 irreducible k-points) on 4 vCPUs (Intel Xeon), summing to 18 s.", "Together these used 2.2 vCPU-hours."]}}